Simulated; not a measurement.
{"material": "amorphous Ta₄₁Si₂₈Hf₂₁Al₁₀ oxide", "family": "amorphous high-κ oxides", "design": {"base": "Ta", "second": "Al", "second_percent": 10, "third": "Si", "third_percent": 28, "fourth": "Hf", "fourth_percent": 21, "nitrogen": 0}, "nominal_atomic_percent": {"Al": 3.17, "Hf": 6.66, "O": 68.3, "Si": 8.87, "Ta": 13.0}, "method": "The learned potential PET-MAD-S 1.6 cooled 6 melts of about 101 atoms (starting temperature 4300 to 4500 K) at 95 to 99 K/ps, with its pressure corrected to DFT's, to 45% of their starting temperature, and then to 300 K in a few ps. r²SCAN+rVV10 then relaxed each glass's atoms and volume at 0 K. Springs kept the hot anions from pairing. So fast a quench leaves more disorder than a real glass has, and the composition may really crystallise or unmix. VASP then calculated the cells in r²SCAN+rVV10 at one k-point, without spin. A cell counts as relaxed if no force is over 0.15 eV/Å. A learned potential proposes how the ions follow a strain or a field, and directions in which it slides are pinned. That can leave one cell's modulus a fifth too high. The moduli are Voigt's averages, an upper bound. Neighbours are counted within 1.32 times the cation's usual distance to its three nearest anions, and their means are over the cations. The mean bond length averages each kind of bond's median. The formation energy is from the elements' crystals and molecules, whose runs had their own cutoff and k-meshes, with no correction. The electrons' responses are plain r²SCAN's. The spectrum is of independent electrons on a finer mesh, with the empty bands raised by HSE06's shift. Tauc's line is fitted where α is 30,000 to 200,000 per cm, and no gap is given where it ends well below the cells' lowest transitions. The index is at 633 nm, from ε∞ in a finite field, with that spectrum's dispersion.", "check_against_measurements": {"summary": "Against measurements on dense films and bulk glasses of oxides and oxynitrides, this method's mean error, and its root-mean-square error in a change, were: density 1% low and 5% (45 cases); Young's modulus 18% low and 21% (29 cases); index 1% high and 3% (34 cases); dielectric constant κ 3% low and 37% (76 cases); Tauc gap 13% low and 23% (31 cases, and 1 with no value). Over amorphous materials of all sorts, they were 1% high and 2% for 50 bond lengths, and 1% high and 13% for 53 coordination numbers. No formation energy or thermal conductivity was compared.", "properties": {"density": {"bar": "met", "least_change_taken_as_resolved": "12%"}, "Young's modulus": {"bar": "missed, with an error in a change of 21% (23% among films), against a bar of 11% and 64% for predicting no change", "least_change_taken_as_resolved": "26%"}, "refractive index": {"bar": "missed, with an error in a change of 4.1% among films, against a bar of 3.5% and 19% for predicting no change", "least_change_taken_as_resolved": "7%"}, "dielectric constant κ": {"bar": "missed, with an error in a change of 37% (45% among films), against a bar of 15% and 90% for predicting no change", "least_change_taken_as_resolved": "57%"}, "Tauc gap": {"bar": "missed, with an error in a change of 23%, against a bar of 9% and 39% for predicting no change", "least_change_taken_as_resolved": "26%"}, "mean bond length": {"bar": "missed, with an error in a change of 2.7% among films, against a bar of 2% and 22% for predicting no change", "least_change_taken_as_resolved": "4%"}, "mean coordination number": {"bar": "missed, with an error in a change of 13% (15% among films), against a bar of 10% and 69% for predicting no change", "least_change_taken_as_resolved": "17%"}}}, "density_g_per_cm3": {"mean": 5.985, "standard_error": 0.103, "cells": 6}, "youngs_modulus_gpa": {"mean": 86.989, "standard_error": 6.483, "cells": 6}, "refractive_index": {"mean": 1.874, "standard_error": 0.019, "cells": 4}, "static_dielectric_constant": {"mean": 11.361, "standard_error": 0.643, "cells": 4}, "tauc_gap_ev": {"mean": 4.979, "standard_error": 0.119, "cells": 4}, "mean_coordination": {"mean": 5.104, "standard_error": 0.061, "cells": 6}, "mean_bond_length_angstrom": {"mean": 1.899, "standard_error": 0.006, "cells": 6}, "formation_energy_ev_per_atom": {"mean": -3.139, "standard_error": 0.006, "cells": 6}, "reuss_lower_bound_on_youngs_modulus_gpa": 76.077, "neighbours": {"Al": {"O": {"number": 4.368, "median_distance_angstrom": 1.774}}, "Hf": {"O": {"number": 6.175, "median_distance_angstrom": 2.105}}, "O": {"Al": {"number": 0.2, "median_distance_angstrom": 1.774}, "Hf": {"number": 0.597, "median_distance_angstrom": 2.105}, "Si": {"number": 0.522, "median_distance_angstrom": 1.625}, "Ta": {"number": 1.048, "median_distance_angstrom": 1.942}}, "Si": {"O": {"number": 4.0, "median_distance_angstrom": 1.625}}, "Ta": {"O": {"number": 5.494, "median_distance_angstrom": 1.942}}}, "spectrum": {"note": "Near and below the gap it includes the defect states that so fast a quench leaves.", "photon_energy_ev": [4.0, 4.5, 5.0, 5.5, 6.0, 6.5, 7.0, 7.5, 8.0], "epsilon_2": [0.0, 0.0, 0.042, 0.372, 1.256, 2.593, 3.335, 3.656, 3.427]}, "notes_on_the_results": {"remarks": ["HSE06's highest filled and lowest empty levels at Γ, which may be a defect's, lie 4.78, 4.88, 4.84, 4.82 eV apart in the cells. It puts the six levels on each side of the gap 1.10 eV further apart, on average, than r²SCAN does.", "Tauc's line is fitted to the cells' mean r²SCAN spectrum of independent electrons, raised by that much, where α is 30,000 to 200,000 cm⁻¹. α first reaches 10,000 cm⁻¹ at 5.15 eV and 100,000 cm⁻¹ at 5.80 eV.", "The cells' own indices are 1.929, 1.857, 1.843, 1.867, and those cells' mean density is 6.063 g/cm³."]}, "run_times": ["melt and quench on the learned potential PET-MAD-S 1.6 (with VASP's single points, to correct its pressure), 6 runs (98 to 104 atoms): 6,604 to 12,057 s each on 4 vCPUs (AMD EPYC).", "r²SCAN+rVV10 relaxation in VASP, 6 runs (98 to 104 atoms): 623 to 3,307 s each on 16 vCPUs (AMD EPYC).", "r²SCAN response to a field in VASP, 4 runs (98 to 101 atoms): 1,884 to 3,400 s each on 16 vCPUs (AMD EPYC).", "r²SCAN+rVV10 force constants in VASP, 4 runs (98 to 101 atoms): 447 to 1,230 s each on 16 vCPUs (AMD EPYC, Intel Xeon).", "r²SCAN+rVV10 elastic constants in VASP, 6 runs (98 to 104 atoms): 882 to 2,018 s each on 16 vCPUs (AMD EPYC).", "HSE06 levels in VASP, 4 runs (98 to 101 atoms): 191 to 257 s each on 16 vCPUs (AMD EPYC, Intel Xeon).", "r²SCAN optical spectrum in VASP, 4 runs (98 to 101 atoms): 577 to 1,059 s each on 16 vCPUs (AMD EPYC)."]}